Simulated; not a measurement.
{"formula": "SiO2", "space_group": "Cc", "property": "electronic permittivity and Born charges", "method": {"name": "HSE06 perturbation theory, with the ions held, on the structure from r²SCAN", "program": "dft", "known_error": "In our tests of HSE06 on 19 crystals without moments, the electronic permittivity was typically 2% from the measured one, and at worst 35% too low."}, "notes": ["The indices and the reflectance, at normal incidence, hold well below the gap and above the vibrations, and the polarisability is by Clausius and Mossotti's relation. A single permittivity is a mean over directions, and the single index and the reflectance follow from the mean electronic permittivity. The principal indices are listed lowest first, and the birefringence is their spread.", "Tensors have x along a and y in the plane of a and b, and a Born tensor is that of the atom at its site's listed position, with a row for each direction of the field. An element's sites are numbered in the structure's order.", "The structure's stability wasn't tested in HSE06.", "The remaining notes are on the crystal's structure and ground state.", "The gap in r²SCAN is typically 20 to 30% too narrow, by our tests."], "caution": "The crystal's structure or ground state is in some doubt; see the notes after the results.", "values": {"electronic_permittivity": 2.11, "refractive_index": 1.45, "principal_refractive_indices": [1.452, 1.452, 1.455], "birefringence": 0.003, "reflectance_below_the_gap": 0.034, "electronic_polarisability_Å3_per_formula_unit": 2.9, "electronic_permittivity_tensor": [[2.11, 0, 0], [0, 2.11, 0], [0, 0, 2.11]], "born_charges_e": [{"site": "Si1", "mean": 3.37, "tensor": [[3.32, -0.22, -0.16], [0.22, 3.37, 0.11], [0.09, -0.3, 3.41]]}, {"site": "Si2", "mean": 3.37, "tensor": [[3.38, -0.2, 0.1], [0.27, 3.32, 0.11], [-0.16, -0.26, 3.41]]}, {"site": "O1", "mean": -1.66, "tensor": [[-2.26, -0.66, -0.47], [-0.66, -1.5, -0.26], [-0.49, -0.26, -1.22]]}, {"site": "O2", "mean": -1.68, "tensor": [[-2.33, -0.7, 0.48], [-0.71, -1.44, 0.29], [0.5, 0.3, -1.28]]}, {"site": "O3", "mean": -1.67, "tensor": [[-1.06, -0.03, -0.02], [-0.04, -2.66, 0.54], [-0.02, 0.55, -1.29]]}, {"site": "O4", "mean": -1.72, "tensor": [[-1.05, -0.02, 0.08], [0.04, -1.1, -0.28], [0.08, -0.47, -3.02]]}]}, "measured": ["Measured on SiO2 (amorphous): electronic permittivity 2.25.", "Measured on SiO2 (amorphous): electronic permittivity 2.13 (293 K, square of refractive index).", "Measured: refractive index 1.47 (tridymite, at 589 nm, average over directions).", "Measured: size of the birefringence 0.004 (tridymite (monoclinic), at 589 nm)."], "structure": {"cell": {"a": 5.053, "b": 8.613, "c": 8.282, "beta": 91.94}, "sites": [["Si", "4a", 0, 0.1262, 0], ["Si", "4a", 0.0026, 0.2096, 0.6257], ["O", "4a", 0.2995, 0.1562, 0.0661], ["O", "4a", 0.301, 0.2705, 0.6041], ["O", "4a", 0.4402, 0.4433, 0.0183], ["O", "4a", 0.4624, 0.328, 0.313]], "relaxed_in": "r²SCAN", "starting_structure": "a calculated one from the Materials Project"}, "ground_state": {"method": "r²SCAN", "program": "dft", "energy_above_hull_meV_per_atom": 8, "magnetic_order": "none"}, "notes_on_the_results": {"notes": ["The remaining notes are on the crystal's structure and ground state.", "The crystal lies 8 meV per atom above another structure of this formula, a measured one (COD 9005017) in space group P3_221."]}, "run_times": {"this_property": ["HSE06 single point (12 atoms, 18 k-points): 8 s on 16 vCPUs (AMD EPYC).", "HSE06 DFPT permittivity and Born charges with their ground state (12 atoms, 18 k-points, 32-point k-mesh for the field's response in a reduced basis, 256-point k-mesh for the sum of the electric susceptibility, 18-point k-mesh for the exact exchange in that response): 15 min on 16 vCPUs (Intel Xeon).", "Together these used 4.1 vCPU-hours."]}}